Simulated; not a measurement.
{"formula": "Ga2S3", "space_group": "Imm2", "property": "Bader charges", "method": {"name": "r²SCAN, with Bader's analysis of the density", "program": "our DFT code", "known_error": "In our tests on over 100 crystals, our DFT code's and VASP's mean charges of an element differed by 0.01 e in the median, and by about 0.3 e at most, in perchlorates, where our DFT code's match a calculation with all the electrons."}, "notes": ["A Bader charge is not an oxidation state: in a salt it's usually smaller, and in an alloy it also counts how the atoms share the space.", "Our own script averages the atoms' charges, and gives any maximum of the density on a bond between two like atoms of a non-metal or metalloid to those atoms.", "The remaining notes are on the crystal's structure and ground state.", "The gap in r²SCAN is typically 20 to 30% too narrow, by our tests."], "structure": {"cell": {"a": 3.677, "b": 11.139, "c": 5.365}, "sites": [["Ga", "4d", 0, 0.1592, 0], ["S", "2a", 0, 0, 0.2434], ["S", "4d", 0, 0.3337, 0.236]], "relaxed_in": "r²SCAN", "starting_structure": "a calculated one from the Alexandria database"}, "values": {"mean_charges_e": {"Ga": 1.32, "S": -0.88}, "mean_basin_volumes_Å3": {"Ga": 12.6, "S": 28.2}}, "ground_state": {"method": "r²SCAN", "program": "our DFT code", "energy_above_hull_meV_per_atom": 0, "magnetic_order": "none"}, "run_times": {"this_property": ["Our DFT code, r²SCAN single point with Bader charges (5 atoms, 360 k-points): 9 s on 4 vCPUs (AMD EPYC)."]}}